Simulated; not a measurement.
{"property": "energy of a planar fault", "host": "Ir", "host_structure": "fcc", "fault": "intrinsic stacking fault on (1 1 1)", "condition": "+2% of biaxial strain", "series": ["The intrinsic stacking fault on (1 1 1) in fcc Ir, by biaxial strain"], "definition": "The energy is the excess over the perfect crystal, for each unit of the fault's area. The strain lies in the fault's plane, and the crystal is free along the normal.", "method": "r²SCAN, with plane waves and PAW, in a periodic cell of 11 atoms with no vacuum, and one fault in its 24 Å. The stacking defines the structure, so none was searched for. The atoms and the cell relaxed along the normal, keeping the threefold symmetry. The plane waves faded out smoothly about a cutoff of 570 eV, with Gaussian smearing of 0.2 eV, and energies are taken to zero width. It was relaxed on 22×22×3 k-points, and its energy is on 40×40×5. The DFT code's search for lower electronic states ran on each final structure, and included magnetic ones. PBEsol, RPBE and LDA repeated it as single points on r²SCAN's structures, at 330, 330 and 330 eV. The structures were scaled by 0.996 for PBEsol, 1.011 for RPBE and 0.991 for LDA, which brings the pure host to that functional's own volume. There is no spin–orbit coupling, and no vibration or temperature. Neighbours are listed out to 3.32 Å, or to 1.22 times the nearest one's distance if that is more.", "known_errors": "Against measured intrinsic faults in eight fcc metals, three of them from compilations, the median error was 7% (11 mJ/m²) in r²SCAN, 9% in PBEsol and 21% in RPBE. Other stackings weren't checked, nor any hcp metal but Co. Cells half as long again moved 14 faults' energies by 1.2 mJ/m² (0.5%) on average, and at most by 9 (2.5%). A metal's expansion is an estimate, corrected by the finer mesh's stress and a guessed stiffness, and can differ by 0.05 Å from its relaxed structure's. The effect of strain or of carriers hasn't been checked against measurements.", "fault_energy_mJ_per_m2": {"r2SCAN": 382, "PBEsol": 332, "RPBE": 307, "LDA": 342}, "agreement": "The methods agree on the sign. They span 75, or 22% of their mean size.", "at_the_fault_r2SCAN": {"energy_for_each_cell_of_the_plane_meV": 159.0, "area_of_that_cell_ang2": 6.66, "on_the_coarser_mesh_mJ_per_m2": 377, "expansion_along_the_normal_ang": -0.01, "layers_by_cubic_or_hexagonal_stacking": "ccccchhcccc", "nearest_inequivalent_atoms": [{"element": "Ir", "height_ang": -5.49, "stacking": "cubic", "neighbours_ang": "3 Ir at 2.715, 3 Ir at 2.722, 6 Ir at 2.773", "bader_charge_e": 0.0}, {"element": "Ir", "height_ang": -3.29, "stacking": "cubic", "neighbours_ang": "6 Ir at 2.713, 6 Ir at 2.773", "bader_charge_e": 0.02}, {"element": "Ir", "height_ang": -1.11, "stacking": "hexagonal", "neighbours_ang": "3 Ir at 2.711, 3 Ir at 2.731, 6 Ir at 2.773", "bader_charge_e": -0.02}]}, "perfect_crystal_r2SCAN": {"space_group": "Fm-3m (225)", "unstrained_cell_to_which_the_indices_refer": {"a_ang": 3.845, "b_ang": 3.845, "c_ang": 3.845, "alpha": 90.0, "beta": 90.0, "gamma": 90.0}, "bulk_modulus_at_fixed_shape_and_sites_GPa": 377, "stress_xx_yy_zz_GPa_tension_positive": [14.8, 14.8, 0.0], "atoms": [{"element": "Ir", "neighbours_ang": "6 Ir at 2.719, 6 Ir at 2.773", "bader_charge_e": 0.0}]}, "structure_r2SCAN": {"space_group": "P-3m1 (164)", "cell_ang": [[2.773, 0.0, 0.0], [1.387, 2.402, 0.0], [0.0, 0.0, 24.165]], "atoms_ang": ["Ir 0.000 0.000 0.005", "Ir 2.773 1.601 2.202", "Ir 1.387 0.801 4.400", "Ir 0.000 0.000 6.601", "Ir 2.773 1.601 8.794", "Ir 1.387 0.801 10.981", "Ir 2.773 1.601 13.193", "Ir 1.387 0.801 15.380", "Ir 0.000 0.000 17.573", "Ir 2.773 1.601 19.774", "Ir 1.387 0.801 21.972"]}, "run_times": ["r²SCAN relaxation of the perfect crystal, in the DFT code (1 atoms): 14 s on 8 vCPUs (AMD EPYC).", "r²SCAN relaxation of a fault, with single points of it and of the perfect crystal, in the DFT code (11 atoms): 413 s on 16 vCPUs (AMD EPYC).", "PBEsol search for the perfect crystal's volume, in the DFT code (1 atoms): 5 s on 8 vCPUs (AMD EPYC).", "PBEsol single points on r²SCAN's structures, in the DFT code (11 atoms): 79 s on 16 vCPUs (AMD EPYC).", "RPBE search for the perfect crystal's volume, in the DFT code (1 atoms): 4 s on 8 vCPUs (AMD EPYC).", "RPBE single points on r²SCAN's structures, in the DFT code (11 atoms): 86 s on 16 vCPUs (AMD EPYC).", "LDA search for the perfect crystal's volume, in the DFT code (1 atoms): 4 s on 8 vCPUs (AMD EPYC).", "LDA single points on r²SCAN's structures, in the DFT code (11 atoms): 78 s on 16 vCPUs (AMD EPYC)."]}